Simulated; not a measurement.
{"material": "amorphous Al₅₀Hf₂₉Sc₂₁ oxide", "nominal_atomic_percent": {"Al": 18.9, "Hf": 10.96, "O": 62.19, "Sc": 7.94}, "how_its_cells_were_made": "The learned potential PET-MAD-S 1.6 cooled 6 melts of about 100 atoms (starting temperature 4100 to 4500 K) at 90 to 98 K/ps, with its pressure corrected to DFT's, to 45% of their starting temperature, and then to 300 K in a few ps. VASP, in r²SCAN+rVV10 without spin, then relaxed each glass's atoms and volume at 0 K. Springs kept the hot anions from pairing. So fast a quench leaves more disorder than a real glass has, and the composition may really crystallise or unmix.", "cells": 6, "density": {"method": "The volume that VASP's r²SCAN+rVV10 gave after the learned potential's quench.", "known_error": "It was 4% from the measured density (root mean square) in 45 oxide glasses and dense films.", "g_per_cm3": 5.49}, "thermal_conductivity": {"method": "Calculated by the harmonic theory of Allen and Feldman, in r²SCAN+rVV10 without spin, by our plane-wave PAW DFT code. That relaxed each cell's atoms again at its volume, to 0.003 eV/Å, and found its force constants by perturbation theory, at 500 eV and Γ. They were interpolated to 4×4×4 wavevectors, with the long-ranged forces of the Born charges. A mode's diffusivity sums its couplings to the others by the heat flux, and we gave that sum's delta function a Gaussian's standard deviation of 1.3 to 1.4 meV, which is four spacings of the lower half of the modes. The modes have Bose–Einstein statistics, and the structure is frozen at every temperature. Anharmonicity, the long free paths of sound waves, any electrons' heat and a film's interfaces are left out.", "known_error": "It usually reads low, and it failed its check on films. For about 55 bulk oxide glasses at room temperature, it gave a median 0.8 of the measured value, and 0.65 to 1.1 for eight in ten. About a quarter of those were measured as diffusivities, which we multiplied by our own heat capacities. For 19 oxide and nitride films the median was 0.8 too, but that range was 0.5 to 1.6, and it predicted the changes between one laboratory's films no better than assuming none. In–Zn and In–Ga–Zn oxides read 0.45 to 0.75, and no oxide of Hf or Zr could be checked. Other temperatures are nearly unchecked, and the cold values can be much lower still, as Si₃N₄'s was at 100 K.", "numerical_tests": "In tests on three to fourteen oxide cells each, other k-points, a higher cutoff or HSE06 moved the value at 300 K by under 2%. Twice the atoms moved Al₂O₃'s by 2%, and SiO₂'s by −1 ± 8%. VASP's force constants, with our own sum, agreed within 3% in two cells.", "cautions": ["Some of these results are doubtful; see the notes after them."], "at_300_k_w_per_m_k": 1.03, "its_standard_error_over_the_cells": 0.007, "by_cell_at_300_k_w_per_m_k": {"1": 1.06, "2": 1.02, "3": 1.02, "4": 1.01, "5": 1.02, "6": 1.04}, "thermal_diffusivity_at_300_k_mm2_per_s": 0.41, "by_temperature_w_per_m_k": {"100 K": 0.421, "150 K": 0.64, "200 K": 0.811, "250 K": 0.938, "300 K": 1.03, "400 K": 1.15, "500 K": 1.21, "600 K": 1.25}, "notes_on_the_results": {"cautions": ["In cells 1, 4 and 5, some interpolated modes away from Γ are imaginary, and are left out."]}}, "minimum_thermal_conductivity": {"method": "Cahill and Pohl's formula, for comparison, with the speeds of sound from Voigt's averages of VASP's r²SCAN+rVV10 elastic constants. For those a learned potential proposed how the ions follow a strain.", "known_error": "For about 75 oxides and nitrides, the value at 300 K was a median 1.0 times the measured one, and 0.7 to 1.6 for eight in ten. Such cells' Young's moduli average about a fifth under the measured ones, so the speeds are probably a tenth low.", "longitudinal_and_transverse_speeds_km_per_s": [6.08, 3.21], "at_300_k_w_per_m_k": 1.1, "at_high_temperature_w_per_m_k": 1.4}, "thermodynamics": {"method": "Our harmonic sums over the same r²SCAN+rVV10 modes of our DFT code, at constant volume.", "known_error": "They weren't checked against measurements. They leave out anharmonicity, expansion, the glass transition and the configurational entropy.", "heat_capacity_j_per_g_k": {"100 K": 0.157, "150 K": 0.257, "200 K": 0.341, "250 K": 0.408, "300 K": 0.458, "400 K": 0.525, "500 K": 0.564, "600 K": 0.588}, "vibrational_entropy_at_300_k_j_per_k_and_mole_of_atoms": 16.3, "zero_point_energy_mev_per_atom": 79.2}, "vibrations": {"method": "Our sums over the same harmonic r²SCAN+rVV10 modes and Allen–Feldman diffusivities of our DFT code, with the cells pooled. A participation ratio is 1 where all atoms share a mode's energy equally.", "known_error": "They weren't checked against measurements. In four cells of various glasses, VASP's wavenumbers agreed within about 5 cm⁻¹ (root mean square). So small a cell describes the lowest band poorly, and overstates a localised mode's participation ratio.", "columns": ["per cent of the modes", "their mean diffusivity in mm²/s", "per cent of the conductivity at 300 K", "their mean participation ratio at Γ", "per cent of the infrared intensity at Γ, by the Born charges of every cell"], "by_wavenumber_per_cm": {"0 to 100": [5.6, 0.689, 13.4, 0.16, 0.6], "100 to 200": [13.6, 0.441, 20.0, 0.3, 3.5], "200 to 300": [15.0, 0.436, 20.2, 0.44, 9.8], "300 to 400": [14.9, 0.414, 17.1, 0.44, 17.9], "400 to 500": [14.3, 0.376, 12.9, 0.42, 21.0], "500 to 600": [12.3, 0.322, 8.0, 0.37, 18.2], "600 to 700": [9.4, 0.289, 4.5, 0.32, 11.9], "700 to 800": [7.9, 0.25, 2.6, 0.23, 8.8], "800 to 900": [5.3, 0.215, 1.2, 0.13, 6.3], "900 to 1000": [1.3, 0.11, 0.1, 0.05, 1.6], "1000 to 1100": [0.2, 0.021, 0.0, 0.02, 0.2]}}, "dielectric_response": {"method": "Perturbation theory in r²SCAN+rVV10 by our DFT code, on a shifted 2×2×2 mesh, with the ions' part from the harmonic modes at Γ. One soft mode can dominate that part in a cell, so these are medians over every cell.", "known_error": "These weren't themselves checked against measurements. In 356 oxide cells both constants were a median 2% above those of a method in VASP, whose static constant erred by about 25% against measured oxides. That one was 1.6 to 1.8 times too high for five of nine films with much La or Zr, and only 0.4 to 0.6 of the four highest measured constants, those of Nb₂O₅, SrTa₂O₆, LaLuO₃ and a bismuth borate.", "electronic_dielectric_constant": 3.59, "static_dielectric_constant": 14.5, "mean_born_charges_e": {"Al": 2.9, "Hf": 4.68, "O": -2.17, "Sc": 3.62}}, "run_times": ["r²SCAN+rVV10 relaxation, perturbation theory with a field and Allen–Feldman sums in our DFT code, 6 runs (98 to 103 atoms): 480 to 608 s each on 16 vCPUs (AMD EPYC)."]}